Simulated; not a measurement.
{"formula": "CsCuZrTe2S", "space_group": "Cmcm", "property": "band gap", "method": {"name": "HSE06, without phonons or spin–orbit coupling, but for the values that name the coupling", "program": "dft", "known_error": "In our tests on nine compounds of Cu with an early transition metal, HSE06 was usually too wide, by 0.3 eV on average, and in two such oxides of Ag it was within 0.25."}, "notes": ["The change that spin–orbit coupling makes to the gap is from HSE06 made self-consistent with it."], "caution": "Some of these results are doubtful; see the notes after them.", "structure": {"cell": {"a": 4.011, "b": 16.628, "c": 10.243}, "sites": [["Cs", "4c", 0, 0.2726, 0.25], ["Cu", "4c", 0, 0.5254, 0.25], ["Zr", "4a", 0, 0, 0], ["Te", "8f", 0, 0.3782, 0.5532], ["S", "4c", 0, 0.9537, 0.25]], "relaxed_in": "r²SCAN+rVV10", "starting_structure": "a calculated one from the Open Quantum Materials Database"}, "values": {"band_gap_eV": 0.44, "gap_type": "direct", "valence_top_at": "Γ", "conduction_bottom_at": "Γ", "least_direct_gap_eV": 0.44, "band_gap_with_spin_orbit_eV": 0.32, "least_direct_gap_with_spin_orbit_eV": 0.32}, "ground_state": {"method": "r²SCAN+rVV10", "program": "dft", "energy_above_hull_meV_per_atom": 28, "band_gap_eV": 0.07, "band_gap_with_spin_orbit_eV": 0.0, "magnetic_order": "none"}, "notes_on_the_results": {"notes": ["In so narrow a gap the coupling may have inverted the bands, which this calculation doesn't check.", "The remaining notes are on the crystal's structure and ground state.", "Spin–orbit coupling takes the ground state's density of states at the Fermi level from 0.00 to 0.02 per eV per atom."]}, "run_times": {"this_property": ["HSE06 single point with band energies, 6 runs (12 atoms): from 15 s (10 k-points, bands at 5 k-points) to 63 s (60 k-points, bands at 5 k-points) on 16 vCPUs, summing to 3.1 min.", "HSE06 single point, 3 runs (12 atoms): from 19 s (10 k-points) to 38 s (60 k-points) on 16 vCPUs (Intel Xeon), summing to 92 s.", "HSE06+SOC single point (12 atoms, 48 k-points): 4.9 min on 32 vCPUs (Intel Xeon).", "HSE06+SOC single point with band energies (12 atoms, 48 k-points, bands at 4 k-points): 5.1 min on 32 vCPUs (Intel Xeon).", "Together these used 6.6 vCPU-hours."]}}